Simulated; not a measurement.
{"material": "Ir on GaN(10-10)", "family": "contacts to nitride semiconductors", "design": {"semiconductor": "GaN", "face": "(10-10)", "contact": "Ir"}, "name": "Ir on GaN(10-10)", "semiconductor": "GaN", "semiconductor_face": "(10-10)", "contact": "Ir", "contact_structure": "fcc", "contact_space_group": "Fm-3m", "spin": "none, so any magnetic order is left out", "terminating_element": null, "segregated_element": null, "method": "Periodic cells of alternating semiconductor and contact, each with two interfaces and its own orientation of the contact, which takes the strain. The learned potential PET-MAD chose each cell's endings and arrangement. Our DFT code then relaxed all but the semiconductor's middle in r²SCAN (PAW, 480 eV). A barrier joins r²SCAN's Fermi level to the bulk's HSE06 band edges through the electrostatic potential in that middle, with spin–orbit coupling in the valence edge. It and the interface energy are means of the cell's two interfaces. The interface energy is against the bulk semiconductor and the strained contact, whose strain energy is the learned potential's, at the chemical potentials given, which are in the middle of any range that is left free, and against the pure element for any added atoms. That with no reservoir has each cell at the potentials that favour it least, of those that the two crystals allow. A relaxation has settled once its forces are under 0.12 eV/Å and the next step promises under 0.03 eV, or once they are under 0.35 eV/Å and two steps have gained under 0.03 eV.", "check_against_measurements": {"summary": "This method failed its comparison with measurements on such contacts. Against published electron barriers of 13 contacts on GaN and AlN, it was 1.16 eV off (root mean square), though studies of n-type and p-type layers differ by more than that among themselves. Within one study, the difference between two contacts was 1.00 eV off, which is worse than the 0.42 eV of predicting none. AlGaN₂, BN, most compounds and interface energies are unchecked. That comparison came before the search was made to favour stoichiometric faces, and a rerun of most of its cases was still worse than predicting none. The calculated gaps of GaN and AlN are 3.15 and 5.61 eV, against a measured 3.43 (Liu et al., MRS Proceedings) and 6.02 (Physical Review B 82, 075208, 2010). So these values are this method's, and aren't known to be a real contact's.", "properties": {}}, "notes": ["every interface is clean and at 0 K; the search lets the outer 3 to 4 Å of each crystal mix, which for a reactive metal can take up most or all of the contact, as that may be only 11 Å thick", "the search is short and can miss the lowest arrangement, and the barriers have no image lowering or band bending", "the k-mesh is shifted to leave out the zone's centre, so states at a band's very edge aren't sampled; a negative barrier means that the Fermi level lies in the band, and its size is rough", "VASP supplied the band edges' small steps from the k-mesh to the true extrema, and the spin–orbit shift", "in choosing the cells, any more or less N than a stoichiometric face has was priced at whichever end of the semiconductor's range of chemical potentials favours it least"], "electron_barrier_eV": 1.51, "hole_barrier_eV": 1.64, "hse06_band_gap_eV": 3.15, "interface_energy_J_per_m2": 2.5, "interface_energy_with_no_reservoir_J_per_m2": 2.56, "values_are": "means over the cells", "cells_without_a_result": 0, "barrier_standard_error_eV": 0.19, "barrier_standard_error_is": "from the 0.27 eV by which such a contact's cells usually scatter", "chemical_potentials_against_the_elements_eV": {"Ga": -0.65, "N": -0.65, "Ir": 0.0}, "cells": [{"contact_face": "(311)", "contact_strains_percent": [1.6, -0.2], "area_angstrom2": 49.7, "formula": "Ga49Ir44N48", "electron_barrier_eV": 1.51, "hole_barrier_eV": 1.65, "interface_energy_J_per_m2": 2.55, "rough_electron_barriers_at_the_semiconductors_upper_and_lower_faces_from_the_field_in_its_middle_eV": [1.39, 1.62], "k_mesh": [4, 4, 1], "largest_force_eV_per_angstrom": 0.064, "relaxation_settled": true, "thickest_mixed_layer_angstrom": 0.0, "contact_atoms": 44, "contact_atoms_over_3.6_angstrom_from_the_semiconductors": 28, "structure_from_the_learned_potential": {"lattice_angstrom": [[3.188, 5.194, 0.0], [-6.377, 5.194, 0.0], [-3.269, 0.873, 35.843]], "species": ["Ir", "Ir", "Ir", "Ir", "Ir", "Ir", "Ir", "Ir", "Ir", "Ir", "Ir", "Ir", "Ga", "N", "N", "Ga", "Ga", "Ga", "N", "Ga", "N", "N", "Ga", "N", "Ga", "N", "Ga", "Ga", "N", "Ga", "N", "N", "N", "Ga", "N", "Ga", "Ga", "Ga", "N", "Ga", "N", "Ga", "N", "Ga", "N", "Ga", "N", "Ga", "N", "Ga", "N", "Ga", "N", "Ga", "N", "Ga", "N", "Ga", "N", "Ga", "N", "Ga", "N", "Ga", "N", "Ga", "N", "Ga", "N", "Ga", "N", "Ga", "N", "Ga", "N", "Ga", "N", "Ga", "N", "Ga", "N", "Ga", "N", "Ga", "N", "Ga", "N", "N", "Ga", "Ga", "N", "Ga", "N", "Ga", "N", "Ga", "N", "N", "N", "Ga", "Ga", "N", "Ga", "Ga", "N", "N", "Ga", "N", "Ga", "Ir", "Ir", "Ir", "Ir", "Ir", "Ir", "Ir", "Ir", "Ir", "Ir", "Ir", "Ir", "Ir", "Ir", "Ir", "Ir", "Ir", "Ir", "Ir", "Ir", "Ir", "Ir", "Ir", "Ir", "Ir", "Ir", "Ir", "Ir", "Ir", "Ir", "Ir", "Ir"], "cartesian_positions_angstrom": [[-1.558, 7.197, -14.616], [-0.731, 4.518, -14.575], [0.014, 1.978, -14.56], [-2.373, 9.763, -14.554], [1.636, 3.891, -13.501], [-3.933, 6.449, -13.462], [-3.201, 3.862, -13.452], [0.802, 6.431, -13.42], [-1.654, 5.7, -12.481], [-0.008, 0.516, -12.292], [-1.004, 3.111, -12.253], [-2.276, 8.298, -12.279], [1.402, 2.457, -11.534], [-1.666, 8.439, -10.236], [-1.519, 3.232, -10.185], [1.689, 5.225, -10.172], [-4.887, 5.199, -10.147], [-1.569, 5.197, -10.108], [1.588, 3.279, -9.867], [0.0, 7.794, -9.386], [0.05, 5.847, -9.254], [-3.224, 5.811, -9.243], [-3.16, 7.769, -9.151], [-0.004, 0.662, -9.07], [-0.039, 2.602, -9.08], [-3.194, 3.214, -7.458], [-3.204, 5.169, -7.381], [0.019, 5.22, -7.374], [-3.17, 8.415, -7.321], [-3.191, 10.366, -7.285], [-0.016, 3.269, -7.288], [-1.599, 5.825, -6.47], [-4.769, 5.828, -6.423], [-1.57, 7.779, -6.451], [1.586, 5.845, -6.419], [-1.622, 2.61, -6.439], [-4.781, 7.786, -6.418], [-1.594, 5.199, -4.611], [-1.605, 3.242, -4.6], [-4.776, 5.188, -4.588], [-1.586, 8.424, -4.609], [1.589, 5.196, -4.588], [1.596, 3.241, -4.589], [-3.188, 2.599, -3.682], [0.0, 5.836, -3.682], [-3.188, 7.792, -3.682], [-3.188, 5.836, -3.682], [0.0, 2.599, -3.682], [0.0, 0.642, -3.682], [0.0, 5.196, -1.841], [0.0, 3.239, -1.841], [-3.188, 5.196, -1.841], [-3.188, 3.239, -1.841], [0.0, 0.002, -1.841], [-3.188, 8.433, -1.841], [-1.594, 2.599, -0.92], [1.594, 5.836, -0.92], [-1.594, 7.792, -0.92], [-1.594, 5.836, -0.92], [1.594, 2.599, -0.92], [-4.783, 5.836, -0.92], [1.594, 5.196, 0.92], [1.594, 3.239, 0.92], [-1.594, 5.196, 0.92], [-1.594, 3.239, 0.92], [-4.783, 5.196, 0.92], [-1.594, 8.433, 0.92], [0.0, 2.599, 1.841], [0.0, 0.642, 1.841], [-3.188, 2.599, 1.841], [0.0, 5.836, 1.841], [-3.188, 7.792, 1.841], [-3.188, 5.836, 1.841], [0.0, 0.002, 3.682], [-3.188, 8.433, 3.682], [0.0, 5.196, 3.682], [0.0, 3.239, 3.682], [-3.188, 5.196, 3.682], [-3.188, 3.239, 3.682], [1.593, 2.602, 4.588], [-4.784, 5.84, 4.592], [-1.592, 2.601, 4.601], [1.593, 5.839, 4.608], [-1.594, 7.786, 4.584], [-1.592, 5.829, 4.609], [-4.786, 5.196, 6.422], [1.595, 3.256, 6.42], [-1.6, 8.434, 6.418], [-1.586, 5.193, 6.454], [1.593, 5.211, 6.453], [-1.591, 3.236, 6.454], [-3.197, 7.788, 7.315], [-3.199, 5.838, 7.343], [-0.019, 7.781, 7.325], [0.014, 0.659, 7.358], [0.027, 2.612, 7.352], [0.001, 5.829, 7.406], [-3.218, 8.456, 9.131], [-3.234, 3.269, 9.154], [-3.212, 5.215, 9.183], [-3.168, 10.39, 9.191], [0.048, 3.254, 9.209], [0.009, 5.197, 9.29], [-1.62, 2.631, 9.982], [-1.629, 5.906, 10.064], [1.642, 5.882, 10.094], [-1.627, 7.869, 10.098], [-4.78, 5.832, 10.156], [-4.762, 7.807, 10.226], [-2.204, 5.894, 12.033], [2.252, 5.899, 12.085], [-3.18, 8.514, 12.146], [-4.711, 5.302, 12.209], [-1.499, 3.338, 12.283], [0.812, 2.525, 13.043], [-0.797, 7.863, 13.083], [0.002, 5.202, 13.172], [-3.234, 7.068, 14.282], [-2.537, 4.534, 14.319], [2.32, 4.483, 14.343], [-1.636, 1.853, 14.371], [-0.836, 6.394, 15.466], [-1.667, 8.978, 15.438], [-5.619, 6.357, 15.441], [-0.056, 3.775, 15.472], [-2.428, 3.077, 16.614], [-3.264, 5.665, 16.586], [-4.063, 8.264, 16.623], [1.542, 5.666, 16.631], [-0.859, 4.966, 17.768], [-1.661, 7.565, 17.758], [-5.636, 4.956, 17.765], [-0.063, 2.364, 17.785], [0.734, 6.851, 18.95], [-3.254, 4.251, 18.946], [-4.059, 6.838, 18.95], [1.532, 4.254, 18.943], [-0.856, 3.546, 20.06], [-1.65, 6.177, 20.014], [-2.461, 8.734, 20.081], [-0.052, 0.934, 20.064]]}, "structure_relaxed_in_r2scan": {"lattice_angstrom": [[3.188, 5.194, 0.0], [-6.377, 5.194, 0.0], [-3.249, 0.847, 35.798]], "species": ["Ir", "Ir", "Ir", "Ir", "Ir", "Ir", "Ir", "Ir", "Ir", "Ir", "Ir", "Ir", "Ga", "N", "N", "Ga", "Ga", "Ga", "N", "Ga", "N", "N", "Ga", "N", "Ga", "N", "Ga", "Ga", "N", "Ga", "N", "N", "N", "Ga", "N", "Ga", "Ga", "Ga", "N", "Ga", "N", "Ga", "N", "Ga", "N", "Ga", "N", "Ga", "N", "Ga", "N", "Ga", "N", "Ga", "N", "Ga", "N", "Ga", "N", "Ga", "N", "Ga", "N", "Ga", "N", "Ga", "N", "Ga", "N", "Ga", "N", "Ga", "N", "Ga", "N", "Ga", "N", "Ga", "N", "Ga", "N", "Ga", "N", "Ga", "N", "Ga", "N", "N", "Ga", "Ga", "N", "Ga", "N", "Ga", "N", "Ga", "N", "N", "N", "Ga", "Ga", "N", "Ga", "Ga", "N", "N", "Ga", "N", "Ga", "Ir", "Ir", "Ir", "Ir", "Ir", "Ir", "Ir", "Ir", "Ir", "Ir", "Ir", "Ir", "Ir", "Ir", "Ir", "Ir", "Ir", "Ir", "Ir", "Ir", "Ir", "Ir", "Ir", "Ir", "Ir", "Ir", "Ir", "Ir", "Ir", "Ir", "Ir", "Ir"], "cartesian_positions_angstrom": [[-1.588, 7.238, -14.593], [-0.767, 4.578, -14.573], [-0.026, 2.014, -14.559], [-2.398, 9.804, -14.546], [1.587, 3.924, -13.491], [-3.982, 6.487, -13.451], [-3.23, 3.902, -13.457], [0.756, 6.476, -13.406], [-1.7, 5.747, -12.481], [-0.063, 0.552, -12.305], [-0.966, 3.185, -12.27], [-2.235, 8.361, -12.251], [1.385, 2.486, -11.524], [-1.658, 8.449, -10.192], [-1.515, 3.231, -10.156], [1.694, 5.235, -10.173], [-4.886, 5.19, -10.137], [-1.56, 5.178, -10.116], [1.595, 3.285, -9.856], [0.008, 7.792, -9.38], [0.052, 5.847, -9.257], [-3.22, 5.816, -9.254], [-3.156, 7.769, -9.142], [0.004, 0.663, -9.069], [-0.037, 2.604, -9.075], [-3.189, 3.217, -7.45], [-3.2, 5.17, -7.39], [0.024, 5.218, -7.382], [-3.169, 8.417, -7.31], [-3.188, 10.367, -7.287], [-0.01, 3.268, -7.278], [-1.595, 5.826, -6.475], [-4.764, 5.828, -6.423], [-1.566, 7.78, -6.45], [1.587, 5.846, -6.417], [-1.618, 2.609, -6.438], [-4.778, 7.783, -6.415], [-1.594, 5.198, -4.615], [-1.604, 3.243, -4.596], [-4.776, 5.187, -4.59], [-1.586, 8.424, -4.604], [1.589, 5.195, -4.59], [1.596, 3.241, -4.584], [-3.188, 2.599, -3.682], [0.0, 5.836, -3.682], [-3.188, 7.792, -3.682], [-3.188, 5.836, -3.682], [0.0, 2.599, -3.682], [0.0, 0.642, -3.682], [0.0, 5.196, -1.841], [0.0, 3.239, -1.841], [-3.188, 5.196, -1.841], [-3.188, 3.239, -1.841], [0.0, 0.002, -1.841], [-3.188, 8.433, -1.841], [-1.594, 2.599, -0.92], [1.594, 5.836, -0.92], [-1.594, 7.792, -0.92], [-1.594, 5.836, -0.92], [1.594, 2.599, -0.92], [-4.783, 5.836, -0.92], [1.594, 5.196, 0.92], [1.594, 3.239, 0.92], [-1.594, 5.196, 0.92], [-1.594, 3.239, 0.92], [-4.783, 5.196, 0.92], [-1.594, 8.433, 0.92], [0.0, 2.599, 1.841], [0.0, 0.642, 1.841], [-3.188, 2.599, 1.841], [0.0, 5.836, 1.841], [-3.188, 7.792, 1.841], [-3.188, 5.836, 1.841], [0.0, 0.002, 3.682], [-3.188, 8.433, 3.682], [0.0, 5.196, 3.682], [0.0, 3.239, 3.682], [-3.188, 5.196, 3.682], [-3.188, 3.239, 3.682], [1.593, 2.6, 4.59], [-4.783, 5.838, 4.592], [-1.592, 2.599, 4.604], [1.593, 5.837, 4.608], [-1.595, 7.783, 4.586], [-1.593, 5.827, 4.611], [-4.786, 5.185, 6.421], [1.595, 3.246, 6.423], [-1.6, 8.424, 6.419], [-1.588, 5.185, 6.458], [1.594, 5.201, 6.453], [-1.59, 3.228, 6.459], [-3.197, 7.779, 7.324], [-3.204, 5.829, 7.345], [-0.02, 7.773, 7.336], [0.016, 0.648, 7.355], [0.027, 2.602, 7.363], [0.002, 5.821, 7.401], [-3.21, 8.441, 9.14], [-3.234, 3.256, 9.16], [-3.22, 5.201, 9.191], [-3.166, 10.372, 9.191], [0.048, 3.241, 9.215], [0.009, 5.179, 9.282], [-1.621, 2.607, 9.996], [-1.63, 5.891, 10.034], [1.64, 5.859, 10.075], [-1.619, 7.844, 10.115], [-4.788, 5.832, 10.155], [-4.758, 7.8, 10.243], [-2.21, 5.908, 12.007], [2.264, 5.924, 12.055], [-3.147, 8.543, 12.133], [-4.697, 5.361, 12.226], [-1.48, 3.369, 12.274], [0.828, 2.533, 13.062], [-0.765, 7.834, 13.076], [-0.002, 5.24, 13.17], [-3.246, 7.085, 14.284], [-2.554, 4.533, 14.302], [2.307, 4.482, 14.32], [-1.652, 1.888, 14.344], [-0.841, 6.402, 15.448], [-1.662, 8.996, 15.423], [-5.627, 6.374, 15.431], [-0.044, 3.787, 15.458], [-2.437, 3.079, 16.612], [-3.259, 5.677, 16.571], [-4.068, 8.278, 16.603], [1.537, 5.674, 16.597], [-0.867, 4.98, 17.751], [-1.669, 7.581, 17.733], [-5.639, 4.965, 17.744], [-0.07, 2.382, 17.763], [0.734, 6.866, 18.91], [-3.252, 4.27, 18.911], [-4.056, 6.864, 18.9], [1.544, 4.274, 18.903], [-0.862, 3.558, 20.045], [-1.66, 6.184, 20.007], [-2.459, 8.745, 20.056], [-0.063, 0.953, 20.037]]}}, {"contact_face": "(111)", "contact_strains_percent": [1.6, -4.5], "area_angstrom2": 49.7, "formula": "Ga48Ir48N48", "electron_barrier_eV": 1.51, "hole_barrier_eV": 1.64, "interface_energy_J_per_m2": 2.46, "k_mesh": [6, 4, 1], "largest_force_eV_per_angstrom": 0.074, "relaxation_settled": true, "thickest_mixed_layer_angstrom": 0.0, "contact_atoms": 48, "contact_atoms_over_3.6_angstrom_from_the_semiconductors": 32, "structure_from_the_learned_potential": {"lattice_angstrom": [[0.0, 5.194, 0.0], [-9.565, 0.0, 0.0], [1.713, 0.013, 35.991]], "species": ["Ir", "Ir", "Ir", "Ir", "Ir", "Ir", "Ir", "Ir", "Ir", "Ir", "Ir", "Ir", "Ir", "Ir", "Ir", "Ir", "N", "N", "Ga", "Ga", "Ga", "N", "Ga", "N", "Ga", "Ga", "N", "N", "N", "Ga", "N", "Ga", "N", "Ga", "Ga", "Ga", "N", "N", "N", "Ga", "Ga", "N", "Ga", "N", "Ga", "N", "Ga", "N", "Ga", "N", "Ga", "N", "Ga", "N", "Ga", "N", "Ga", "N", "Ga", "N", "Ga", "N", "Ga", "N", "Ga", "N", "Ga", "N", "Ga", "N", "Ga", "N", "Ga", "N", "Ga", "N", "Ga", "N", "Ga", "N", "Ga", "N", "Ga", "N", "Ga", "N", "Ga", "N", "Ga", "N", "N", "N", "Ga", "Ga", "Ga", "N", "N", "Ga", "Ga", "N", "N", "N", "Ga", "Ga", "N", "Ga", "N", "Ga", "Ga", "Ga", "N", "N", "Ir", "Ir", "Ir", "Ir", "Ir", "Ir", "Ir", "Ir", "Ir", "Ir", "Ir", "Ir", "Ir", "Ir", "Ir", "Ir", "Ir", "Ir", "Ir", "Ir", "Ir", "Ir", "Ir", "Ir", "Ir", "Ir", "Ir", "Ir", "Ir", "Ir", "Ir", "Ir"], "cartesian_positions_angstrom": [[-7.24, 0.073, -14.703], [-4.782, 3.984, -14.669], [-7.231, 2.666, -14.687], [-2.391, 0.07, -14.658], [-0.047, 1.389, -14.678], [-4.795, 1.402, -14.635], [-0.078, 3.951, -14.597], [-2.44, 2.683, -14.549], [-6.368, 3.985, -12.574], [-6.392, 1.361, -12.504], [-3.964, 0.098, -12.497], [-8.757, 0.112, -12.497], [-1.559, 1.283, -12.457], [-8.64, 2.707, -12.14], [-4.127, 2.696, -12.142], [-1.609, 3.823, -12.101], [-8.038, 3.195, -10.155], [-4.718, 3.188, -10.154], [-4.75, 5.172, -10.119], [-8.005, 5.177, -10.111], [-1.594, 0.13, -10.022], [-1.596, 3.367, -10.024], [-6.377, 2.548, -9.321], [-6.376, 0.593, -9.236], [-3.165, 2.613, -9.18], [-0.024, 2.616, -9.182], [-3.203, 0.676, -9.123], [-9.552, 0.678, -9.119], [-6.378, 3.214, -7.441], [-6.376, 5.173, -7.374], [-3.188, 3.245, -7.334], [-3.19, 5.193, -7.311], [-0.003, 3.246, -7.335], [-9.565, 5.194, -7.308], [-4.798, 2.593, -6.458], [-7.957, 2.593, -6.459], [-4.8, 0.635, -6.437], [-7.954, 0.635, -6.436], [-1.595, 0.647, -6.41], [-1.594, 2.601, -6.42], [-4.787, -0.001, -4.597], [-4.788, 3.235, -4.612], [-1.594, -0.0, -4.581], [-1.595, 3.242, -4.586], [-7.966, -0.001, -4.596], [-7.967, 3.235, -4.612], [-6.377, 2.599, -3.682], [-6.377, 0.642, -3.682], [-3.188, 2.599, -3.682], [-3.188, 0.642, -3.682], [0.0, 2.599, -3.682], [0.0, 0.642, -3.682], [-3.188, 0.002, -1.841], [-3.188, 3.239, -1.841], [0.0, 0.002, -1.841], [0.0, 3.239, -1.841], [-6.377, 0.002, -1.841], [-6.377, 3.239, -1.841], [-4.783, 2.599, -0.92], [-4.783, 0.642, -0.92], [-1.594, 2.599, -0.92], [-1.594, 0.642, -0.92], [-7.971, 2.599, -0.92], [-7.971, 0.642, -0.92], [-1.594, 0.002, 0.92], [-1.594, 3.239, 0.92], [-7.971, 0.002, 0.92], [-7.971, 3.239, 0.92], [-4.783, 0.002, 0.92], [-4.783, 3.239, 0.92], [-3.188, 2.599, 1.841], [-3.188, 0.642, 1.841], [0.0, 2.599, 1.841], [0.0, 0.642, 1.841], [-6.377, 2.599, 1.841], [-6.377, 0.642, 1.841], [0.0, 0.002, 3.682], [0.0, 3.239, 3.682], [-6.377, 0.002, 3.682], [-6.377, 3.239, 3.682], [-3.188, 0.002, 3.682], [-3.188, 3.239, 3.682], [-1.594, 2.599, 4.582], [-1.595, 0.647, 4.586], [-7.966, 2.598, 4.597], [-7.966, 0.64, 4.611], [-4.787, 2.598, 4.597], [-4.788, 0.64, 4.611], [-1.594, 5.206, 6.42], [-1.593, 3.252, 6.409], [-7.953, 3.239, 6.436], [-4.8, 3.24, 6.436], [-7.956, 5.197, 6.459], [-4.797, 5.197, 6.459], [-3.188, 2.607, 7.308], [-9.567, 0.658, 7.334], [-3.186, 0.659, 7.335], [-9.564, 2.606, 7.31], [-6.377, 2.586, 7.373], [-6.376, 0.626, 7.442], [-3.2, 3.291, 9.118], [-9.55, 3.287, 9.121], [-0.023, 5.225, 9.181], [-3.162, 5.228, 9.183], [-6.378, 3.204, 9.234], [-6.376, 5.159, 9.322], [-1.592, 0.787, 10.028], [-1.593, 2.745, 10.025], [-4.747, 2.596, 10.107], [-8.003, 2.59, 10.117], [-8.037, 0.604, 10.155], [-4.715, 0.614, 10.157], [-1.579, 1.237, 12.103], [-8.631, 0.112, 12.144], [-4.112, 0.122, 12.142], [-1.629, 3.889, 12.452], [-4.0, 2.719, 12.493], [-8.787, 2.707, 12.493], [-6.365, 3.97, 12.499], [-6.387, 1.397, 12.569], [-0.748, 0.094, 14.544], [-3.111, 1.363, 14.592], [-7.958, 4.008, 14.631], [-3.142, 3.994, 14.672], [-0.799, 2.675, 14.653], [-5.523, 0.079, 14.683], [-7.971, 1.397, 14.666], [-5.515, 2.681, 14.699], [-7.133, 2.685, 16.853], [-7.131, 0.087, 16.856], [-4.718, 1.379, 16.87], [-2.343, 2.671, 16.896], [-4.729, 3.983, 16.892], [-2.327, 0.082, 16.888], [-9.526, 1.384, 16.857], [-9.516, 3.988, 16.837], [-6.314, 1.388, 19.095], [-6.324, 3.978, 19.118], [-3.909, 0.09, 19.134], [-1.527, 1.393, 19.148], [-3.911, 2.685, 19.13], [-1.517, 3.984, 19.13], [-8.7, 0.075, 19.089], [-8.716, 2.681, 19.098]]}, "structure_relaxed_in_r2scan": {"lattice_angstrom": [[0.0, 5.194, 0.0], [-9.565, 0.0, 0.0], [1.745, 0.011, 35.899]], "species": ["Ir", "Ir", "Ir", "Ir", "Ir", "Ir", "Ir", "Ir", "Ir", "Ir", "Ir", "Ir", "Ir", "Ir", "Ir", "Ir", "N", "N", "Ga", "Ga", "Ga", "N", "Ga", "N", "Ga", "Ga", "N", "N", "N", "Ga", "N", "Ga", "N", "Ga", "Ga", "Ga", "N", "N", "N", "Ga", "Ga", "N", "Ga", "N", "Ga", "N", "Ga", "N", "Ga", "N", "Ga", "N", "Ga", "N", "Ga", "N", "Ga", "N", "Ga", "N", "Ga", "N", "Ga", "N", "Ga", "N", "Ga", "N", "Ga", "N", "Ga", "N", "Ga", "N", "Ga", "N", "Ga", "N", "Ga", "N", "Ga", "N", "Ga", "N", "Ga", "N", "Ga", "N", "Ga", "N", "N", "N", "Ga", "Ga", "Ga", "N", "N", "Ga", "Ga", "N", "N", "N", "Ga", "Ga", "N", "Ga", "N", "Ga", "Ga", "Ga", "N", "N", "Ir", "Ir", "Ir", "Ir", "Ir", "Ir", "Ir", "Ir", "Ir", "Ir", "Ir", "Ir", "Ir", "Ir", "Ir", "Ir", "Ir", "Ir", "Ir", "Ir", "Ir", "Ir", "Ir", "Ir", "Ir", "Ir", "Ir", "Ir", "Ir", "Ir", "Ir", "Ir"], "cartesian_positions_angstrom": [[-7.242, 0.071, -14.653], [-4.8, 3.977, -14.604], [-7.232, 2.667, -14.64], [-2.405, 0.057, -14.6], [-0.052, 1.385, -14.624], [-4.811, 1.386, -14.593], [-0.067, 3.958, -14.567], [-2.444, 2.666, -14.51], [-6.379, 3.974, -12.511], [-6.393, 1.364, -12.468], [-3.968, 0.108, -12.456], [-8.754, 0.112, -12.464], [-1.57, 1.286, -12.417], [-8.66, 2.704, -12.186], [-4.1, 2.701, -12.186], [-1.613, 3.841, -12.147], [-8.031, 3.19, -10.157], [-4.72, 3.197, -10.157], [-4.739, 5.172, -10.101], [-8.011, 5.167, -10.099], [-1.592, 0.136, -10.039], [-1.59, 3.383, -10.053], [-6.374, 2.551, -9.32], [-6.375, 0.599, -9.229], [-3.161, 2.628, -9.198], [-0.024, 2.622, -9.198], [-3.194, 0.688, -9.117], [-9.554, 0.682, -9.116], [-6.376, 3.218, -7.439], [-6.376, 5.176, -7.37], [-3.183, 3.25, -7.341], [-3.184, 5.2, -7.31], [-0.003, 3.248, -7.342], [-9.567, 5.197, -7.309], [-4.793, 2.594, -6.463], [-7.959, 2.593, -6.463], [-4.798, 0.638, -6.434], [-7.954, 0.637, -6.434], [-1.593, 0.651, -6.405], [-1.594, 2.603, -6.424], [-4.787, -0.001, -4.597], [-4.787, 3.236, -4.613], [-1.594, -0.0, -4.581], [-1.594, 3.242, -4.588], [-7.967, -0.001, -4.596], [-7.967, 3.235, -4.613], [-6.377, 2.599, -3.682], [-6.377, 0.642, -3.682], [-3.188, 2.599, -3.682], [-3.188, 0.642, -3.682], [0.0, 2.599, -3.682], [0.0, 0.642, -3.682], [-3.188, 0.002, -1.841], [-3.188, 3.239, -1.841], [0.0, 0.002, -1.841], [0.0, 3.239, -1.841], [-6.377, 0.002, -1.841], [-6.377, 3.239, -1.841], [-4.783, 2.599, -0.92], [-4.783, 0.642, -0.92], [-1.594, 2.599, -0.92], [-1.594, 0.642, -0.92], [-7.971, 2.599, -0.92], [-7.971, 0.642, -0.92], [-1.594, 0.002, 0.92], [-1.594, 3.239, 0.92], [-7.971, 0.002, 0.92], [-7.971, 3.239, 0.92], [-4.783, 0.002, 0.92], [-4.783, 3.239, 0.92], [-3.188, 2.599, 1.841], [-3.188, 0.642, 1.841], [0.0, 2.599, 1.841], [0.0, 0.642, 1.841], [-6.377, 2.599, 1.841], [-6.377, 0.642, 1.841], [0.0, 0.002, 3.682], [0.0, 3.239, 3.682], [-6.377, 0.002, 3.682], [-6.377, 3.239, 3.682], [-3.188, 0.002, 3.682], [-3.188, 3.239, 3.682], [-1.594, 2.598, 4.582], [-1.594, 0.646, 4.588], [-7.967, 2.597, 4.598], [-7.967, 0.64, 4.614], [-4.787, 2.597, 4.598], [-4.787, 0.639, 4.614], [-1.595, 5.203, 6.426], [-1.596, 3.251, 6.407], [-7.956, 3.238, 6.436], [-4.801, 3.237, 6.436], [-7.961, 5.195, 6.465], [-4.796, 5.194, 6.465], [-3.187, 2.604, 7.313], [-9.571, 0.658, 7.345], [-3.186, 0.655, 7.345], [-9.57, 2.607, 7.314], [-6.379, 2.583, 7.374], [-6.378, 0.625, 7.442], [-3.201, 3.284, 9.12], [-9.56, 3.291, 9.121], [-0.029, 5.231, 9.203], [-3.166, 5.225, 9.202], [-6.38, 3.202, 9.234], [-6.381, 5.154, 9.325], [-1.6, 0.793, 10.059], [-1.597, 2.74, 10.044], [-4.743, 2.577, 10.104], [-8.016, 2.582, 10.108], [-8.036, 0.607, 10.163], [-4.724, 0.6, 10.161], [-1.579, 1.254, 12.154], [-8.658, 0.114, 12.192], [-4.1, 0.117, 12.19], [-1.626, 3.892, 12.425], [-4.008, 2.718, 12.472], [-8.792, 2.715, 12.463], [-6.366, 3.971, 12.477], [-6.381, 1.387, 12.52], [-0.751, 0.079, 14.517], [-3.128, 1.371, 14.575], [-7.949, 3.994, 14.601], [-3.144, 3.992, 14.633], [-0.79, 2.664, 14.608], [-5.529, 0.081, 14.648], [-7.961, 1.39, 14.613], [-5.518, 2.678, 14.662], [-7.122, 2.677, 16.828], [-7.122, 0.082, 16.833], [-4.715, 1.381, 16.838], [-2.329, 2.671, 16.857], [-4.72, 3.981, 16.856], [-2.315, 0.076, 16.851], [-9.51, 1.382, 16.818], [-9.502, 3.981, 16.817], [-6.296, 1.384, 19.052], [-6.301, 3.978, 19.07], [-3.894, 0.08, 19.08], [-1.514, 1.384, 19.09], [-3.894, 2.678, 19.075], [-1.506, 3.979, 19.09], [-8.687, 0.074, 19.051], [-8.701, 2.674, 19.056]]}}], "notes_on_the_results": {"notes": ["the search could add or remove atoms at the chemical potentials given, as if from a reservoir, and the interface energy includes what that gained; had the two crystals been their only source, with pure elements left over, the same cells would give 2.56 J/m², or less if those elements reacted in turn"]}, "run_times": ["structure search with the learned potential PET-MAD, 5 runs (141 to 191 atoms): 953 to 1,730 s each on 16 vCPUs (AMD EPYC).", "r²SCAN relaxation in our DFT code, 2 runs (141 to 144 atoms): 121 to 259 s each on 16 vCPUs (AMD EPYC).", "r²SCAN single point in our DFT code (141 atoms): 329 s on 16 vCPUs (AMD EPYC).", "r²SCAN single point in our DFT code (144 atoms): 321 s on 16 vCPUs (Intel Xeon)."]}